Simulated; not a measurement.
{"formula": "ZrO", "space_group": "P-62m", "property": "Raman spectrum", "method": {"name": "harmonic modes at Γ, from force constants by perturbation theory in r²SCAN", "program": "The DFT code, with our own scripts for the modes and their symmetries", "known_error": "In our tests on 8 metals, half of 23 measured Raman lines were met within 2.1%, but three were 13 to 15% off."}, "notes": ["The lines' areas aren't calculated.", "The k-points can move a metal's low modes far: in our tests a denser mesh raised one by half in one metal, and made a large imaginary one real in another."], "caution": "Some of these results are doubtful; see the notes after them.", "structure": {"cell": {"a": 5.285, "c": 3.192}, "sites": [["Zr", "1a", 0, 0, 0], ["Zr", "2d", "1/3", "2/3", 0.5], ["O", "3f", 0.4057, 0, 0]], "relaxed_in": "r²SCAN", "starting_structure": "a calculated one from the Materials Cloud three-dimensional crystals database, as copied in the data set Massive Atomic Diversity"}, "values": {"lines_allowed_by_symmetry": 6, "strongest_line_cm-1": null, "strongest_line_percent_of_area": null, "strongest_line_efficiency_1e-9_per_cm_per_sr": null, "total_efficiency_1e-9_per_cm_per_sr": null, "lines": [{"frequency_cm-1": 239, "symmetry": "E′", "kinetic_energy_and_motion": "Zr 98%"}, {"frequency_cm-1": 277, "symmetry": "E′", "kinetic_energy_and_motion": "Zr 100%"}, {"frequency_cm-1": 405, "symmetry": "E′", "kinetic_energy_and_motion": "O 89%; stretches Zr–O"}, {"frequency_cm-1": 447, "symmetry": "A1′", "kinetic_energy_and_motion": "O 100%"}, {"frequency_cm-1": 447, "symmetry": "E″", "kinetic_energy_and_motion": "O 100%; stretches Zr–O"}, {"frequency_cm-1": 495, "symmetry": "E′", "kinetic_energy_and_motion": "O 94%"}], "optical_modes_by_where_symmetry_allows_them": {"Raman": "A1′ + E″", "infrared": "2A2″", "Raman and infrared": "4E′", "neither Raman nor infrared": "A1″ + A2′"}}, "ground_state": {"method": "r²SCAN", "program": "dft", "energy_above_hull_meV_per_atom": 0, "magnetic_order": "none"}, "notes_on_the_results": {"notes": ["In r²SCAN the crystal has no gap, so any laser would be in resonance.", "A separate calculation of its harmonic spectrum, by frozen waves, found no imaginary mode at its own wavevectors.", "The remaining notes are on the crystal's structure and ground state.", "The ground state's bands, in r²SCAN, touch or overlap only slightly, and that functional can close a real gap."]}, "run_times": {"this_property": ["r²SCAN DFPT Γ-point phonons with their ground state (6 atoms, 1,600 k-points): 2.6 min on 16 vCPUs (AMD EPYC)."]}}